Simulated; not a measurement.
{"material": "amorphous HfO₂ on monolayer MoSe₂", "family": "amorphous insulators on monolayer channels", "design": {"channel": "MoSe2", "host": "Hf", "guest": null, "share": 0.3, "nitrogen": 0}, "what": "one periodic stack of amorphous HfO₂ and monolayer MoSe₂, with two interfaces", "formula": "Hf39Mo12H8O82Se24", "method": "A stack is periodic, with one perfect trigonal prismatic sheet of 12 formula units between the two faces of a film of the insulator. The film was melted and quenched alone by the learned potential PET-MAD, with every mass set to 25 u, and four hydrogens on each face, which extra anions balance (two H₂O in an oxide). Restraints kept it within 21 Å, the anions apart, and each hydrogen on an anion near its face. That potential, with D3's dispersion, laid the sheet on the film and set the stack's height. Then r²SCAN+rVV10 relaxed its atoms for up to about eight steps at Γ, and r²SCAN at one other k-point lined up the sheet and the film's middle by the potentials at their atoms. The insulator's edges are medians over 6 cells of the glass alone, which PET-MAD quenched and r²SCAN relaxed. They are from PBE0 with 1/ε∞ of exact exchange, in one snapshot of PET-MAD's zero-point and 300 K vibrations. The sheet is cut from the 2H crystal, as r²SCAN+rVV10 relaxes that. Its edges are the free sheet's in HSE06, each moved as spin–orbit coupling moves r²SCAN's. The code is our DFT code, but for the crystal, the spin–orbit shifts and the glass's ε∞, which are VASP's.", "check_against_measurements": {"summary": "This method failed its check, against 20 barriers for holes by photoemission on MoS₂ and WS₂ of one or more layers. A change of insulator was 1.31 eV off (root mean square), where 0.5 was allowed and predicting no change gives 1.28. The values were 1.0 eV off, and the worst, one each of TiO₂ and ZnO, 2.5 eV. Three changes of channel on silica were 0.95 eV off, against 0.57. Six conduction edges by internal photoemission were from 0.4 eV too low to 1.4 eV too high. These figures are from before hydrogen was tethered to the anions in the melt. The channel's gap, which the barrier for electrons subtracts, is unchecked, as are the density, the permittivity and the bonds.", "properties": {}}, "caveats": ["The barriers rest on the dipoles of the film's faces, which the potential and the assumed amount of hydrogen set, and the standard errors leave that out. The potential feels no long-range field, and nothing keeps a film unpolarised. So a stack's barriers are for the film's middle, between faces whose own can differ by 2 eV. An insulator that is grown on a sheet may meet it quite differently, and its screening of the sheet's gap isn't included.", "A stack has a gap if r²SCAN gives it over 0.3 eV at its one k-point. The others are averaged in, and the mean is unsound if they are the majority.", "By our own rule, a cell is partly crystallised if its cations' strongest Bragg peak is over half a perfect crystal's. Glassy ones have 0.15 to 0.4 of it, and some lie between.", "The hybrid's gaps of these glasses can miss those of real films by about 2 eV either way. Silica's is 9.9 eV against a measured 8.9 (Afanas'ev and Stesmans, 2000).", "The quick quench leaves defects in some films, such as molecules of water, or silicon with under four anions."], "this_stack": {"electron_barrier_ev": 1.667, "hole_barrier_ev": 2.766, "r2scan_gap_at_one_k_point_ev": 1.998}, "mean_of_all_stacks": {"electron_barrier_ev": 1.911, "hole_barrier_ev": 2.522, "percent_with_a_gap": 100.0}, "partly_crystallised": false, "strongest_bragg_peak_of_the_cations": 0.369, "closest_pair_across_without_hydrogen": {"atoms": "Se–O", "angstrom": 3.01}, "hydrogens_on_no_anion": 0, "quench_ps": 13.8, "structure_from_learned_potential": {"lattice_angstrom": [[11.46, 0.0, 0.0], [-5.73, 9.924, 0.0], [0.0, 0.0, 25.663]], "sites_fractional": [["Mo", 0.1601, 0.6584, 0.0605], ["Se", 0.8276, 0.3259, 0.9959], ["Se", 0.8259, 0.3243, 0.1247], ["Mo", 0.3254, 0.9905, 0.0594], ["Se", 0.9936, 0.6585, 0.9962], ["Se", 0.9935, 0.6587, 0.1251], ["Mo", 0.1606, 0.1587, 0.0604], ["Se", 0.8266, 0.8249, 0.9963], ["Se", 0.8278, 0.8261, 0.1253], ["Mo", 0.3267, 0.4909, 0.0608], ["Se", 0.9934, 0.1587, 0.9963], ["Se", 0.9938, 0.1585, 0.125], ["Mo", 0.4938, 0.8255, 0.0602], ["Se", 0.1599, 0.4907, 0.9968], ["Se", 0.16, 0.4918, 0.1252], ["Mo", 0.4936, 0.3261, 0.0598], ["Se", 0.1592, 0.9918, 0.9956], ["Se", 0.1607, 0.9921, 0.1246], ["Mo", 0.6619, 0.6583, 0.0612], ["Se", 0.3267, 0.3257, 0.9956], ["Se", 0.3273, 0.325, 0.125], ["Mo", 0.827, 0.9918, 0.0606], ["Se", 0.4947, 0.6577, 0.9973], ["Se", 0.4937, 0.6588, 0.125], ["Mo", 0.6603, 0.1583, 0.0597], ["Se", 0.3268, 0.8239, 0.9955], ["Se", 0.3269, 0.8257, 0.1246], ["Mo", 0.8265, 0.4917, 0.0608], ["Se", 0.4933, 0.1588, 0.9951], ["Se", 0.4913, 0.1573, 0.1228], ["Mo", 0.9935, 0.8254, 0.0606], ["Se", 0.6612, 0.4928, 0.996], ["Se", 0.6594, 0.4903, 0.1254], ["Mo", 0.993, 0.3247, 0.0608], ["Se", 0.6605, 0.9912, 0.9954], ["Se", 0.66, 0.9925, 0.1247], ["Hf", 0.5508, 0.9724, 0.702], ["Hf", 0.7475, 0.3193, 0.6204], ["O", 0.6356, 0.6597, 0.6326], ["O", 0.185, 0.8934, 0.6812], ["Hf", 0.651, 0.0258, 0.3768], ["O", 0.9148, 0.372, 0.6674], ["Hf", 0.5092, 0.2925, 0.741], ["O", 0.1638, 0.6291, 0.3824], ["O", 0.4053, 0.6788, 0.4366], ["O", 0.358, 0.2149, 0.3896], ["O", 0.7925, 0.506, 0.6506], ["O", 0.1144, 0.2898, 0.5426], ["O", 0.4145, 0.4949, 0.3618], ["O", 0.8632, 0.0778, 0.3641], ["O", 0.8929, 0.8515, 0.5973], ["Hf", 0.0934, 0.463, 0.5407], ["O", 0.4879, 0.9275, 0.8575], ["Hf", 0.1855, 0.7616, 0.7667], ["O", 0.8838, 0.3571, 0.5595], ["Hf", 0.4949, 0.2725, 0.5489], ["O", 0.4126, 0.8591, 0.756], ["O", 0.0676, 0.0052, 0.3884], ["Hf", 0.3473, 0.0834, 0.6496], ["O", 0.5805, 0.2845, 0.4694], ["O", 0.9027, 0.0254, 0.6607], ["O", 0.3411, 0.234, 0.692], ["O", 0.4876, 0.657, 0.7761], ["Hf", 0.3025, 0.3711, 0.5016], ["Hf", 0.0218, 0.9331, 0.681], ["O", 0.0733, 0.9624, 0.5083], ["Hf", 0.8076, 0.5743, 0.729], ["O", 0.7055, 0.1456, 0.6633], ["O", 0.1302, 0.5466, 0.6101], ["O", 0.7346, 0.5887, 0.8055], ["O", 0.5559, 0.6753, 0.8667], ["O", 0.327, 0.2089, 0.4996], ["O", 0.7614, 0.1521, 0.4401], ["O", 0.8961, 0.4302, 0.3686], ["Hf", 0.0374, 0.1429, 0.6013], ["O", 0.3328, 0.6423, 0.9027], ["Hf", 0.5595, 0.315, 0.3919], ["O", 0.674, 0.4156, 0.3205], ["O", 0.6617, 0.5239, 0.4029], ["Hf", 0.8069, 0.6472, 0.6004], ["O", 0.9868, 0.3708, 0.4658], ["Hf", 0.2064, 0.7509, 0.6341], ["O", 0.9835, 0.6543, 0.7612], ["O", 0.4249, 0.4082, 0.5662], ["Hf", 0.7289, 0.2819, 0.2936], ["O", 0.2766, 0.8132, 0.5593], ["O", 0.5858, 0.5075, 0.7286], ["O", 0.9083, 0.0255, 0.4577], ["O", 0.0878, 0.0661, 0.7366], ["O", 0.4703, 0.9302, 0.482], ["O", 0.4507, 0.9172, 0.373], ["O", 0.1895, 0.6528, 0.7013], ["Hf", 0.2099, 0.2671, 0.7322], ["O", 0.9813, 0.6191, 0.2949], ["O", 0.5415, 0.2617, 0.6296], ["Hf", 0.7638, 0.2834, 0.4928], ["O", 0.4598, 0.1001, 0.7179], ["Hf", 0.8252, 0.604, 0.3452], ["O", 0.8978, 0.7032, 0.5189], ["Hf", 0.2015, 0.0611, 0.4442], ["O", 0.2417, 0.2617, 0.2871], ["O", 0.2948, 0.4708, 0.7146], ["Hf", 0.8212, 0.2505, 0.7302], ["Hf", 0.7361, 0.8814, 0.622], ["O", 0.8617, 0.7456, 0.6884], ["O", 0.6316, 0.1754, 0.5524], ["O", 0.5059, 0.4267, 0.8814], ["Hf", 0.3387, 0.8065, 0.4275], ["Hf", 0.418, 0.7393, 0.8359], ["Hf", 0.7143, 0.5688, 0.4823], ["O", 0.5009, 0.5154, 0.4736], ["O", 0.6884, 0.4597, 0.5542], ["O", 0.6123, 0.8385, 0.6874], ["Hf", 0.0026, 0.5587, 0.4313], ["O", 0.0375, 0.7303, 0.6001], ["Hf", 0.8664, 0.8839, 0.5138], ["Hf", 0.0477, 0.475, 0.3244], ["O", 0.9428, 0.6827, 0.4063], ["O", 0.7269, 0.3617, 0.7383], ["O", 0.8502, 0.0238, 0.5609], ["Hf", 0.8607, 0.9036, 0.3858], ["O", 0.5143, 0.2259, 0.8103], ["O", 0.2206, 0.8944, 0.454], ["O", 0.8187, 0.4675, 0.4669], ["O", 0.1749, 0.2599, 0.4372], ["O", 0.6262, 0.2512, 0.2307], ["O", 0.9194, 0.3543, 0.2721], ["O", 0.2254, 0.6619, 0.8161], ["O", 0.4119, 0.9272, 0.6412], ["Hf", 0.5301, 0.5228, 0.8149], ["O", 0.648, 0.8447, 0.3813], ["O", 0.2576, 0.9376, 0.8027], ["Hf", 0.5401, 0.6458, 0.4088], ["O", 0.1218, 0.2863, 0.6539], ["Hf", 0.4783, 0.9601, 0.5561], ["O", 0.1506, 0.0641, 0.6229], ["O", 0.3931, 0.6206, 0.634], ["Hf", 0.9681, 0.2055, 0.4237], ["O", 0.3003, 0.5409, 0.529], ["O", 0.8128, 0.7621, 0.3306], ["Hf", 0.4542, 0.0297, 0.8042], ["Hf", 0.108, 0.8026, 0.5255], ["Hf", 0.4938, 0.6202, 0.6983], ["O", 0.374, 0.0734, 0.5709], ["O", 0.6854, 0.6982, 0.5403], ["O", 0.5692, 0.846, 0.5757], ["O", 0.0213, 0.3151, 0.7448], ["O", 0.6892, 0.0782, 0.2977], ["O", 0.1047, 0.6287, 0.4986], ["O", 0.6668, 0.0853, 0.7636], ["Hf", 0.4834, 0.6209, 0.5702], ["Hf", 0.1194, 0.4534, 0.683], ["O", 0.621, 0.1938, 0.364], ["O", 0.7591, 0.7603, 0.4467], ["Hf", 0.2591, 0.3156, 0.3588], ["O", 0.092, 0.3428, 0.3594], ["O", 0.3718, 0.343, 0.7827], ["H", 0.2054, 0.1951, 0.2603], ["H", 0.9853, 0.6414, 0.2585], ["H", 0.6049, 0.1839, 0.2044], ["H", 0.7605, 0.0658, 0.2839], ["H", 0.7946, 0.6133, 0.8348], ["H", 0.5367, 0.645, 0.9024], ["H", 0.239, 0.616, 0.9017], ["H", 0.4838, 0.3342, 0.8772]]}, "structure_after_r2scan": {"lattice_angstrom": [[11.46, 0.0, 0.0], [-5.73, 9.924, 0.0], [0.0, 0.0, 25.663]], "sites_fractional": [["Mo", 0.1719, 0.5977, 0.0468], ["Se", 0.8383, 0.2648, 0.9821], ["Se", 0.838, 0.2634, 0.1119], ["Mo", 0.3377, 0.9303, 0.0463], ["Se", 0.0046, 0.597, 0.9823], ["Se", 0.0056, 0.5982, 0.1117], ["Mo", 0.1717, 0.0977, 0.0467], ["Se", 0.8378, 0.7637, 0.9821], ["Se", 0.8389, 0.7645, 0.1117], ["Mo", 0.3382, 0.4308, 0.0469], ["Se", 0.0046, 0.0974, 0.982], ["Se", 0.0051, 0.0976, 0.1115], ["Mo", 0.5048, 0.7648, 0.0473], ["Se", 0.1716, 0.4307, 0.9821], ["Se", 0.1713, 0.4308, 0.1115], ["Mo", 0.5051, 0.265, 0.0469], ["Se", 0.1713, 0.931, 0.9816], ["Se", 0.1719, 0.931, 0.1113], ["Mo", 0.672, 0.5974, 0.0474], ["Se", 0.3382, 0.2644, 0.982], ["Se", 0.3381, 0.2643, 0.1117], ["Mo", 0.8382, 0.9308, 0.0469], ["Se", 0.5057, 0.5983, 0.9833], ["Se", 0.5047, 0.5975, 0.112], ["Mo", 0.6719, 0.0977, 0.0466], ["Se", 0.3383, 0.7635, 0.9815], ["Se", 0.3377, 0.7646, 0.1116], ["Mo", 0.8385, 0.4306, 0.0476], ["Se", 0.505, 0.0984, 0.9818], ["Se", 0.5044, 0.097, 0.1108], ["Mo", 0.0051, 0.7645, 0.0467], ["Se", 0.6733, 0.4313, 0.9826], ["Se", 0.6716, 0.4308, 0.1122], ["Mo", 0.0046, 0.2641, 0.0469], ["Se", 0.6716, 0.9309, 0.982], ["Se", 0.6719, 0.9315, 0.1117], ["Hf", 0.5483, 0.9927, 0.7069], ["Hf", 0.744, 0.3377, 0.6258], ["O", 0.6323, 0.6792, 0.6346], ["O", 0.1814, 0.9108, 0.6875], ["Hf", 0.6467, 0.0416, 0.3804], ["O", 0.9109, 0.3886, 0.6724], ["Hf", 0.5052, 0.3134, 0.7478], ["O", 0.1586, 0.6458, 0.3875], ["O", 0.4045, 0.6982, 0.4414], ["O", 0.3537, 0.2309, 0.3938], ["O", 0.7903, 0.5249, 0.6552], ["O", 0.1112, 0.3068, 0.5473], ["O", 0.4093, 0.5101, 0.3675], ["O", 0.8593, 0.0946, 0.3677], ["O", 0.8882, 0.8686, 0.6006], ["Hf", 0.0888, 0.4801, 0.5457], ["O", 0.4787, 0.9416, 0.8625], ["Hf", 0.177, 0.7797, 0.7732], ["O", 0.8796, 0.3741, 0.5647], ["Hf", 0.4905, 0.2893, 0.5531], ["O", 0.4106, 0.8764, 0.7622], ["O", 0.064, 0.0211, 0.3923], ["Hf", 0.3439, 0.1019, 0.6552], ["O", 0.5769, 0.2985, 0.4732], ["O", 0.8996, 0.0428, 0.6645], ["O", 0.3369, 0.2506, 0.6978], ["O", 0.493, 0.6863, 0.7738], ["Hf", 0.297, 0.3866, 0.5063], ["Hf", 0.0181, 0.9507, 0.6869], ["O", 0.07, 0.9814, 0.5131], ["Hf", 0.7978, 0.5936, 0.7342], ["O", 0.7019, 0.163, 0.6685], ["O", 0.1262, 0.5643, 0.6152], ["O", 0.712, 0.5968, 0.8083], ["O", 0.5881, 0.7397, 0.8621], ["O", 0.3244, 0.2257, 0.5031], ["O", 0.7568, 0.1692, 0.4435], ["O", 0.8913, 0.4484, 0.3751], ["Hf", 0.0348, 0.1598, 0.6064], ["O", 0.3493, 0.5668, 0.8636], ["Hf", 0.5547, 0.3286, 0.396], ["O", 0.6682, 0.4281, 0.3242], ["O", 0.6568, 0.5372, 0.4074], ["Hf", 0.8031, 0.6646, 0.6047], ["O", 0.9825, 0.3869, 0.4709], ["Hf", 0.202, 0.7683, 0.6399], ["O", 0.9751, 0.676, 0.767], ["O", 0.4196, 0.4239, 0.5701], ["Hf", 0.71, 0.2881, 0.2939], ["O", 0.2725, 0.8311, 0.5649], ["O", 0.5766, 0.5205, 0.7282], ["O", 0.9048, 0.0423, 0.4612], ["O", 0.0815, 0.0837, 0.7419], ["O", 0.4632, 0.9459, 0.4869], ["O", 0.4457, 0.9307, 0.3771], ["O", 0.1835, 0.6702, 0.7076], ["Hf", 0.2061, 0.2847, 0.7375], ["O", 0.9782, 0.6359, 0.3007], ["O", 0.5375, 0.278, 0.6339], ["Hf", 0.76, 0.2987, 0.4976], ["O", 0.457, 0.1193, 0.7239], ["Hf", 0.8196, 0.6162, 0.3504], ["O", 0.8957, 0.7217, 0.5233], ["Hf", 0.1964, 0.0765, 0.4488], ["O", 0.2423, 0.2824, 0.2918], ["O", 0.2909, 0.4886, 0.7198], ["Hf", 0.8178, 0.2704, 0.7358], ["Hf", 0.7324, 0.9002, 0.6258], ["O", 0.854, 0.7642, 0.6923], ["O", 0.6267, 0.1912, 0.5569], ["O", 0.5212, 0.454, 0.8879], ["Hf", 0.3335, 0.822, 0.4317], ["Hf", 0.4223, 0.7644, 0.8301], ["Hf", 0.7132, 0.5871, 0.4863], ["O", 0.4978, 0.5348, 0.4785], ["O", 0.683, 0.4771, 0.5585], ["O", 0.6063, 0.8578, 0.6895], ["Hf", 0.999, 0.5757, 0.437], ["O", 0.0338, 0.7495, 0.6057], ["Hf", 0.8625, 0.9014, 0.5178], ["Hf", 0.0373, 0.4889, 0.3288], ["O", 0.9348, 0.6964, 0.4124], ["O", 0.7234, 0.3813, 0.7427], ["O", 0.8456, 0.0413, 0.5647], ["Hf", 0.8568, 0.9198, 0.3895], ["O", 0.5136, 0.2461, 0.8169], ["O", 0.2151, 0.9102, 0.4587], ["O", 0.8151, 0.4831, 0.473], ["O", 0.1699, 0.2753, 0.4415], ["O", 0.6086, 0.2528, 0.2308], ["O", 0.9035, 0.3671, 0.2784], ["O", 0.2235, 0.6902, 0.8252], ["O", 0.4082, 0.9455, 0.6467], ["Hf", 0.5041, 0.543, 0.825], ["O", 0.6452, 0.8612, 0.3853], ["O", 0.2543, 0.9594, 0.8062], ["Hf", 0.537, 0.6625, 0.4134], ["O", 0.1193, 0.3044, 0.658], ["Hf", 0.4734, 0.9773, 0.5609], ["O", 0.1468, 0.0806, 0.6286], ["O", 0.3865, 0.634, 0.6361], ["Hf", 0.9631, 0.2224, 0.4273], ["O", 0.2951, 0.5577, 0.5322], ["O", 0.812, 0.7765, 0.3352], ["Hf", 0.4504, 0.0504, 0.8101], ["Hf", 0.1048, 0.8213, 0.5312], ["Hf", 0.491, 0.6346, 0.6996], ["O", 0.3678, 0.0907, 0.576], ["O", 0.6824, 0.716, 0.543], ["O", 0.564, 0.8628, 0.5789], ["O", 0.0182, 0.3344, 0.7497], ["O", 0.6807, 0.0887, 0.301], ["O", 0.0996, 0.6454, 0.5047], ["O", 0.6626, 0.1045, 0.7687], ["Hf", 0.4798, 0.6404, 0.5722], ["Hf", 0.1165, 0.4714, 0.6878], ["O", 0.6128, 0.2059, 0.3666], ["O", 0.7565, 0.7773, 0.4502], ["Hf", 0.2542, 0.3317, 0.3636], ["O", 0.0862, 0.3588, 0.3637], ["O", 0.3652, 0.3597, 0.7884], ["H", 0.2188, 0.226, 0.2618], ["H", 0.0321, 0.7202, 0.2831], ["H", 0.5675, 0.1881, 0.2032], ["H", 0.7508, 0.0761, 0.2859], ["H", 0.7691, 0.6207, 0.8385], ["H", 0.5959, 0.7379, 0.8996], ["H", 0.2533, 0.5212, 0.87], ["H", 0.5239, 0.3729, 0.8791]]}, "definitions": "The barrier for holes is the channel's valence edge less the insulator's, and that for electrons is the insulator's conduction edge less the channel's. By our own rule, the glass's valence edge passes over one filled level for every 20 anions, which in oxides usually puts it 0.2 to 0.7 eV under the highest, and with nitrogen can put it further. Its conduction edge passes over up to as many empty levels that are spread over fewer than ten atoms.", "run_times": ["r²SCAN and HSE06 on the channel in our DFT code, 2 runs (3 to 12 atoms): 10 to 58 s each on 16 vCPUs (AMD EPYC).", "melt, quench and vibrations of the glass with PET-MAD, 6 runs (99 atoms): 858 to 1,550 s each on 4 vCPUs (AMD EPYC, Intel Xeon).", "r²SCAN relaxation of the glass in our DFT code, 6 runs (99 atoms): 121 to 575 s each on 16 vCPUs (AMD EPYC, Intel Xeon).", "levels of the glass in our DFT code, once with HSE06 and twice with dielectric-dependent PBE0, 6 runs (99 atoms): 457 to 883 s each on 16 vCPUs (AMD EPYC, Intel Xeon).", "melt and quench of the film with PET-MAD, 16 runs (129 atoms): 1,407 to 2,046 s each on 4 vCPUs (AMD EPYC, Intel Xeon).", "relaxation of the sheet on the film with PET-MAD and D3, 16 runs (165 atoms): 597 to 823 s each on 4 vCPUs (AMD EPYC).", "r²SCAN+rVV10 relaxation of the stack in our DFT code, 16 runs (165 atoms): 107 to 408 s each on 16 vCPUs (AMD EPYC, Intel Xeon)."]}